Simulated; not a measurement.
{"material": "A free film of polar orthorhombic (Pca2₁) ZrO2 with (010) faces, 4 layers of cations thick, with its lattice free, bare", "series": ["A free film of polar orthorhombic (Pca2₁) ZrO2 with (010) faces, 4 layers of cations thick, bare. What changes is the strain.", "A free film of polar orthorhombic (Pca2₁) ZrO2 with (010) faces, with its lattice free, bare. What changes is the thickness.", "A free film of a compound in the phase polar orthorhombic (Pca2₁) with (010) faces, 4 layers of cations thick, with its lattice free, bare. What changes is the compound.", "A free film of ZrO2 with faces that come from the fluorite cube's {100}, 4 layers of cations thick, with its lattice free, bare. What changes is the phase and its face."], "method": "Plane-wave PAW DFT in VASP 6.6.1, with static nuclei and a 600 eV cutoff, on a neutral periodic film of Zr8O16 with 14 Å of vacuum and a dipole correction. It was cut from the crystal's r²SCAN+rVV10 structure (indexed on a cell of 5.273, 5.062 and 5.085 Å at 90.0°, 90.0° and 90.0°), with a face of 5.085 × 5.273 Å at 90.0°. Energies are on a 2×2 k-mesh that is shifted off Γ. Levels are on a 2×2 one with Γ, which can miss a band's edge, and so are HSE06's energies, as differences from r²SCAN+rVV10's. One-shot HSE06 is HSE06's energy and levels on r²SCAN+rVV10's orbitals, without self-consistency. There is no vibrational energy, substrate or electrode. It began as the film that was found at that lattice with the help of the learned potential PET-MAD, whose search is in its own record, and r²SCAN+rVV10 then relaxed its atoms and its face's cell, with steps from PET-MAD. Areas are those before that, and its bonds are compared with the crystal's with that strain undone. Every atom was free, with no symmetry. The other functionals' values are single points on that structure and on its crystal's. By our own marks, a film keeps its phase if at most a twentieth of its middle layers' bonds break, as few are new, and as vectors they lie within 0.35 Å of the crystal's on average. A bond that moves by over 1.2 Å counts as broken.", "known_errors": ["r²SCAN+rVV10's bare surface energies, as means over Wulff shapes, against 17 measured on oxides, nearly all by calorimetry on powders: 28% off on average (our mark is 25%), and 7 are too large in size; the changes between them are 79% off (mark 50%), and 37 of 49 go the right way. This missed our marks. The measurements disagree too: monoclinic ZrO2 has 3.45 J/m² by its heat of solution (Radha et al., 2009), and 1.93 by that of adsorbing water (Drazin and Castro, 2015).", "r²SCAN+rVV10's shifts of the outer atoms, against 18 from diffraction on TiO2, Al2O3, MgO and ZnO: 64% off on average (our mark is 40%), and 12 are too large in size; 16 of 18 have the right sign. This missed our marks.", "The crystals' ionisation energies in HSE06, one-shot or self-consistent, against 9 from photoemission on oxides and GaN: 7% off on average (our mark is 10%), and 3 are too large in size; the changes between them are 71% off (mark 50%), and 24 of 27 go the right way. This missed our marks.", "A search with twice the effort, from another seed, found a lower form, by over 0.02 J/m², in 0 of 40 bare films that keep their phase. The largest gain was 0.00 J/m², or 0% of their mean surface energy.", "The records give the forms so found, but a film with no such start may have missed as much.", "In PBEsol, Quantum ESPRESSO's energies for each area differ from VASP's by 1.1% on average, in 82 of our bare films.", "On average over the 319 of our bare ZrO2 films that had both, one-shot HSE06 differs from self-consistent HSE06 by 0.2% in the energy for each area, +0.05 eV (+0.6%) in the ionisation energy and +0.12 eV (+2.4%) in the gap."], "doubts": ["Some of these results are doubtful; see the notes after them."], "thickness_at_the_crystal's_density_nm": 1.01, "r²SCAN+rVV10_phase": "Of the 44 bonds that its middle has as cut, it has broken 0, and it has made 0 new. As vectors they lie 0.18 Å from the crystal's. The coordination there is 6.8. So it keeps its phase.", "energies": {"about": "The film's energy over that of its crystal, for the area of its two faces, so it's their mean.", "surface_energy_J_per_m2": {"r²SCAN+rVV10": 2.045, "r²SCAN": 1.809, "PBEsol": 1.665, "LDA": 1.899, "one-shot HSE06": 1.694, "HSE06": 1.69, "spread_as_percent_of_the_main_value": 19}, "the_compound's_usual_phase": "monoclinic (P2₁/c)", "the_film's_energy_over_that_phase's_crystal_meV_per_cation": {"r²SCAN+rVV10": 890.2, "r²SCAN": 806.8, "PBEsol": 748.8, "LDA": 834.4, "one-shot HSE06": 770.9, "HSE06": 769.9}, "its_own_crystal's_part_of_that_meV_per_cation": {"r²SCAN+rVV10": 34.8, "r²SCAN": 50.0, "PBEsol": 52.3, "LDA": 40.1, "one-shot HSE06": 62.4, "HSE06": 62.7}}, "r²SCAN+rVV10_stress": {"principal_strains_percent": [1.96, -0.98], "energy_gained_by_freeing_the_lattice_meV_per_cation": 11.9}, "r²SCAN+rVV10_polarisation": {"cations'_mean_shift_against_the_anions_along_x_y_and_the_normal_A": {"in_the_crystal": [-0.289, 0.0, 0.0], "in_the_film's_middle": [-0.312, 0.0, 0.0]}, "about_that_shift": "The film's is the crystal's, plus the mean change in each middle cation's offset from the centre of the 8 anions that are its nearest in the unstrained crystal.", "that_shift_in_the_middle_along_the_crystal's_as_percent_of_it": 108}, "levels_eV": {"the_top's_vacuum_over_the_bottom's": {"r²SCAN+rVV10": 0.0, "r²SCAN": 0.0, "PBEsol": 0.0, "LDA": 0.0, "HSE06": 0.0}, "about_the_edges": "Against the vacuum beside each face. The film's own edges are its last filled and first empty levels, wherever in the film they lie. The crystal's edges are those of the bulk, placed by the mean potential at the middle layers' cations, so they leave out surface states and confinement.", "the_film's_own_edges": {"r²SCAN+rVV10": {"top": {"ionisation_energy": 7.49, "electron_affinity": 3.43}, "bottom": {"ionisation_energy": 7.49, "electron_affinity": 3.43}, "gap": 4.05}, "one-shot HSE06": {"top": {"ionisation_energy": 8.22, "electron_affinity": 3.02}, "bottom": {"ionisation_energy": 8.22, "electron_affinity": 3.02}, "gap": 5.2}, "HSE06": {"top": {"ionisation_energy": 8.2, "electron_affinity": 3.1}, "bottom": {"ionisation_energy": 8.2, "electron_affinity": 3.11}, "gap": 5.1}}, "the_crystal's_edges": {"r²SCAN+rVV10": {"top": {"ionisation_energy": 7.8, "electron_affinity": 3.42}, "bottom": {"ionisation_energy": 7.8, "electron_affinity": 3.42}, "gap": 4.38}, "one-shot HSE06": {"top": {"ionisation_energy": 8.55, "electron_affinity": 2.93}, "bottom": {"ionisation_energy": 8.55, "electron_affinity": 2.94}, "gap": 5.61}, "HSE06": {"top": {"ionisation_energy": 8.57, "electron_affinity": 3.06}, "bottom": {"ionisation_energy": 8.57, "electron_affinity": 3.06}, "gap": 5.51}}}, "r²SCAN+rVV10_structure": {"about": "Coordinations are Hoppe's effective ones, with their weighted bond lengths. An anion's charge is Bader's, with its hydrogens'. A face's anions are those down to 1.2 Å under its outer layer of cations.", "space_group_within_0.05_A": "Pca2_1", "its_cut_leaves_two_like_faces": true, "the_crystal": {"coordination": 6.8, "bond_A": 2.148, "bader_charge_e": 2.68, "anions": ["4 O on 3 cations at 2.12 Å, -1.33 e", "4 O on 4 cations at 2.19 Å, -1.35 e"]}, "layers_of_cations_from_the_top": {"coordination": [5.4, 6.8, 6.8, 5.4], "bond_A": [2.087, 2.153, 2.153, 2.087], "bader_charge_e": [2.59, 2.67, 2.67, 2.59]}, "spacings_between_them_A": [2.257, 2.716, 2.257], "their_changes_from_the_crystal's_percent": [-4.3, 0.5, -4.3], "each_face's_anions_and_any_foreign_ones_inside": {"top": ["2 O on 2 cations at 1.98 Å, -1.22 e", "2 O on 4 cations at 2.24 Å, -1.38 e"], "bottom": ["2 O on 2 cations at 1.98 Å, -1.22 e", "2 O on 4 cations at 2.24 Å, -1.38 e"]}, "cell_A": [[5.184, 0.0, 0.0], [0.0, 5.221, 0.0], [0.0, 0.0, 23.3]], "fractional_positions": {"O": "0.9031 0.6666 0.6987; 0.4031 0.8328 0.6987; 0.9745 0.2318 0.6205; 0.4746 0.2676 0.6204; 0.9867 0.7542 0.5937; 0.4867 0.7451 0.5937; 0.6055 0.1252 0.5177; 0.1054 0.3741 0.5177; 0.1055 0.8740 0.4824; 0.6055 0.6252 0.4824; 0.4867 0.2451 0.4063; 0.9867 0.2541 0.4063; 0.4746 0.7675 0.3796; 0.9746 0.7318 0.3796; 0.4032 0.3327 0.3013; 0.9033 0.1667 0.3013", "Zr": "0.2179 0.5664 0.6552; 0.7179 0.9329 0.6552; 0.2317 0.0463 0.5583; 0.7317 0.4532 0.5583; 0.7317 0.9532 0.4417; 0.2317 0.5462 0.4417; 0.7179 0.4329 0.3448; 0.2179 0.0664 0.3448"}}, "notes_on_the_results": {"doubts": ["It isn't the lowest form, as even at the crystal's own lattice a film that we count as having left this phase lies 0.29 J/m² lower in r²SCAN+rVV10."]}, "run_times": ["a crystal's r²SCAN+rVV10 relaxation in VASP, with steps from PET-MAD, 10 runs (12 to 24 atoms): 274 to 1,537 s each on 16 vCPUs (AMD EPYC, Intel Xeon).", "a search of the faces with the learned potential PET-MAD, 2 runs (24 atoms): 135 to 308 s each on 16 vCPUs (AMD EPYC, Intel Xeon).", "a film's r²SCAN+rVV10 relaxation in VASP, with steps from PET-MAD, 4 runs (24 atoms): 202 to 629 s each on 16 vCPUs (AMD EPYC).", "relaxations with the learned potential PET-MAD, 4 runs (24 atoms): 31 to 49 s each on 8 vCPUs (AMD EPYC, Intel Xeon).", "a film's single points in VASP, in r²SCAN+rVV10, r²SCAN, PBEsol and the LDA, with Bader's charges by critic2 (24 atoms): 288 s on 16 vCPUs (AMD EPYC).", "a film's one-shot HSE06 single point in VASP, after one in r²SCAN+rVV10 (24 atoms): 275 s on 16 vCPUs (AMD EPYC).", "a film's HSE06 single point in VASP, after one in r²SCAN+rVV10 (24 atoms): 1,105 s on 16 vCPUs (AMD EPYC).", "a crystal's single points in VASP, in r²SCAN+rVV10, r²SCAN, PBEsol and the LDA, with Bader's charges by critic2 (12 atoms): 230 s on 8 vCPUs (AMD EPYC).", "a crystal's one-shot HSE06 single point in VASP, after one in r²SCAN+rVV10, 3 runs (12 atoms): 86 to 197 s each on 8 vCPUs (AMD EPYC).", "a crystal's HSE06 single point in VASP, after one in r²SCAN+rVV10 (12 atoms): 710 s on 16 vCPUs (Intel Xeon).", "a crystal's single points in VASP, in r²SCAN+rVV10, r²SCAN, PBEsol and the LDA, with Bader's charges by critic2, 2 runs (12 atoms): 179 to 240 s each on 16 vCPUs (AMD EPYC).", "a crystal's HSE06 single point in VASP, after one in r²SCAN+rVV10, 2 runs (12 atoms): 1,148 to 1,197 s each on 32 vCPUs (AMD EPYC).", "a crystal's r²SCAN+rVV10 relaxation in VASP, with steps from PET-MAD, 2 runs (12 atoms): 330 to 446 s each on 8 vCPUs (Intel Xeon)."]}